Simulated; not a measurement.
{"film": "amorphous Ga₂O₃", "defect": "one added H", "method": "Plane-wave PAW DFT in VASP 6.6.1, with the potentials In_d, Ga_d_GW, Zn, O and H, at 450 eV, in a periodic amorphous cell of about 72 metal atoms, made self-consistent at the one k-point (¼, ¼, ¼). Each run begins with a rough one in PBEsol, which in a charged cell gives a BRMIX warning, as it starts from neutral atoms. Every run is a single point at a structure that r²SCAN relaxed in our DFT code, in a cell that a learned potential had quenched. A defect's structure is a minimum from a search about one site. It needn't be the lowest there, nor its charge the stable one. The cell has one defect for about 100 O, and a uniform background cancels any charge. Its O are matched to the perfect film's by the least movement, which also names any vacant site, and a distance from the defect is from the nearest of that site and its H. r²SCAN and LAK are meta-GGAs, and HSE06 is a screened hybrid. A quadrupole coupling, as NMR sees it, is C_Q = eQV_zz/h, where V_zz is the largest principal value in size of the electric field gradient at the nucleus, with the atoms at rest and no spin. η is that tensor's asymmetry, from 0 to 1, and near 1 the sign of C_Q means little. Q is 2.85783 for ²H, −25.58 for ¹⁷O, 772 for ¹¹⁵In, 107 for ⁷¹Ga and 122 for ⁶⁷Zn, in mb (Pyykkö, Mol. Phys. 116, 1328, 2018), the last good to 8%. The cores are frozen, so their polarisation is left out. The atoms described are any H, any hydroxyl's O, the nearest metal to any H on metal and, where electrons are trapped, the nearby metal or pair of metals whose spheres gain most s electrons in r²SCAN. Beside an H, those must also match the metals that hold the electrons in our DFT code. If that leaves no O or no metal, the most changed one is added, which is that within 4 Å whose 1s level the defect moves most, up or down. In, Ga and Zn count as bonded to O within 2.65, 2.35 and 2.5 Å, and to H within 2.45, 2.2 and 2.25, and H to O within 1.3.", "film's_making": "The film is modelled by 8 cubic, periodic and stoichiometric cells of 180 atoms, with no surface and no hydrogen of their own. A learned potential cooled each from a melt, at 10 K/ps from 1,900 to 700 K, at no pressure. r²SCAN relaxed the cells to zero pressure, though a cube keeps a shear stress of about 1 GPa, and aged them: it put a vacancy (neutral, and +2) or a proton at each O, or a hydride beside each metal atom, relaxed, undid that and relaxed again, and kept any form that was over 0.04 eV lower with no O–O or metal–metal bond. A wider search can still find lower ones. A sputtered or ALD film isn't made so, and its structure may differ.", "known_errors": "Against PySCF's r²SCAN with all electrons in 11 small molecules, the gradients at In, Ga and Zn were on average 10 to 12% too small with the usual potentials, and 2 to 4% with semicore ones, which free the next s and p shells. With either they were about 4% too small at O, and 3% too large at H. In four cells of amorphous InGaZnO₄, semicore potentials raised In's by 10%, Ga's by 9% and Zn's by 4%. No value here is corrected for that. In five defects' cells with the usual potentials, a cutoff of 600 eV or four k-points moved an element's in r²SCAN by under 1% on average. No larger cell was tried, and no second code has repeated a film.", "lab_check": "Against seven measured couplings of Zn, Ga and O in crystalline oxides and hydroxides, r²SCAN's median miss was 20%, which misses our bar of 15%, LAK's 20% and HSE06's 18%. r²SCAN's were 20 to 26% too small at three Ga, 43% at the one Zn, and up to 17% too large at three O. With semicore potentials, which we tried afterwards, its median miss was 18%. We found none at In or H, or in a film.", "series": "Quadrupole couplings: added H atoms in amorphous Ga₂O₃", "cell": {"name": "cell 5, site 112", "atoms_with_no_defect": "Ga72 O108", "side_Å": 12.87, "film's_density_g/cm³": 5.26}, "charge": "−1", "hydrogen_is": "H on metal", "atoms_within_4_Å_of_the_defect_or_described_below,_by_their_numbers_in_this_cell,_xyz_in_Å": "H 180: 0.00 0.00 0.00; Ga 19: -1.20 -0.92 -0.32; Ga 11: 1.66 1.26 -1.30; O 91: 2.20 1.03 0.49; O 142: 0.31 0.77 -2.47; O 146: -2.54 -0.06 0.69; O 112: 0.46 -2.17 -1.67; Ga 1: -1.70 0.73 2.15; O 85: -0.61 2.15 1.79; O 109: -1.23 -2.56 0.44; O 77: -1.93 -1.15 -2.03; Ga 13: 1.28 2.21 1.66; O 158: 0.80 2.87 -0.95; O 76: -0.88 -0.67 3.01; Ga 56: -0.32 -0.98 -3.07; Ga 38: -0.76 2.42 -2.03; O 124: -1.93 2.79 -0.58; Ga 32: 0.41 -3.41 -0.22; O 157: 3.40 -1.63 0.50; O 166: 1.25 -3.30 1.52; Ga 45: 3.80 0.06 0.86; O 79: -2.34 1.54 -2.72", "about_this_form": ["This form came from a search for H on metal, which usually isn't the lowest at this charge: in r²SCAN a hydroxyl beside a metal–metal bond is often lower.", "The film doesn't go back once this defect is undone, so its changes include a lasting rearrangement."], "nuclei": [{"nucleus": "²H of atom 180", "is": "an H on metal", "neighbours_(and_how_many_O_each_metal_has)": "Ga at 1.54 Å (3 O); nearest O at 2.48 and 2.61 Å", "C_Q_MHz": {"r²SCAN": 0.082, "LAK": 0.086, "HSE06": 0.083}, "η": {"r²SCAN": 0.09, "LAK": 0.1, "HSE06": 0.09}}, {"nucleus": "¹⁷O of atom 112", "is": "the most changed O within 4 Å", "neighbours_(and_how_many_O_each_metal_has)": "Ga at 1.91 Å (5 O), Ga at 1.96 Å (5 O), Ga at 1.99 Å (5 O)", "from_the_defect_Å": 2.78, "in_the_perfect_film": "Ga at 1.82 Å (4 O), Ga at 1.87 Å (5 O), Ga at 2.16 Å (5 O)", "moved_from_there_Å": 1.86, "in_the_perfect_film_in_r²SCAN": {"C_Q_MHz": -4.9, "η": 0.77}, "C_Q_MHz": {"r²SCAN": 3.87, "LAK": 3.46, "HSE06": 4.13}, "η": {"r²SCAN": 0.65, "LAK": 0.72, "HSE06": 0.61}}, {"nucleus": "⁷¹Ga of atom 19", "is": "the nearest metal to an H on metal", "neighbours": "O at 1.82, 1.88 and 1.89 Å; H at 1.54 Å; nearest metal Ga at 2.89 Å", "from_the_defect_Å": 1.54, "in_the_perfect_film": "O at 1.80, 1.82, 1.82 and 1.85 Å; nearest metal Ga at 2.85 Å", "moved_from_there_Å": 0.22, "in_the_perfect_film_in_r²SCAN": {"C_Q_MHz": 13.2, "η": 1.0}, "C_Q_MHz": {"r²SCAN": -26.8, "LAK": -26.6, "HSE06": -27.3}, "η": {"r²SCAN": 0.33, "LAK": 0.35, "HSE06": 0.34}}], "other_atoms_within_4_Å": {"columns": "the atom (and its neighbours), its distance from the defect in Å, C_Q in MHz in the perfect film in r²SCAN, the same here in r²SCAN, LAK and HSE06, and η here in r²SCAN", "rows": ["Ga 11 (4 O, was 5 O) 2.46 -15.3 17.9 18.0 18.7 0.64", "O 91 (Ga3) 2.48 5.37 5.93 5.59 6.11 0.32", "O 142 (Ga3, was Ga4) 2.61 2.21 5.17 4.95 5.30 0.50", "O 146 (Ga3) 2.63 4.49 3.45 3.26 3.58 0.35", "Ga 1 (4 O) 2.84 18.7 14.0 14.1 14.6 0.23", "O 85 (Ga3) 2.86 6.53 6.67 6.30 6.83 0.38", "O 109 (Ga3) 2.87 4.89 -3.42 -3.26 3.56 0.99", "O 77 (Ga3) 3.03 5.73 6.52 6.18 6.68 0.44", "Ga 13 (4 O) 3.04 8.2 -7.3 -7.2 -7.4 0.50", "O 158 (Ga3) 3.12 5.56 4.81 4.57 4.95 0.52", "O 76 (Ga3) 3.20 4.78 5.26 4.99 5.36 0.04", "Ga 56 (5 O) 3.24 8.3 -18.9 -19.0 -19.5 0.65", "Ga 38 (5 O) 3.25 17.6 17.7 17.8 18.3 0.24", "O 124 (Ga3) 3.44 5.43 5.47 5.13 5.64 0.77", "Ga 32 (5 O, was 4 O) 3.44 -21.1 17.5 17.5 18.1 0.65", "O 157 (Ga3) 3.81 4.83 4.64 4.26 4.83 0.51", "O 166 (Ga3) 3.84 5.60 5.90 5.46 6.12 0.23", "Ga 45 (4 O) 3.89 -22.3 -25.5 -25.5 -26.4 0.29", "O 79 (Ga3) 3.90 4.77 5.47 5.17 5.61 0.48"]}, "run_times": ["r²SCAN ground state, with core levels and field gradients, in VASP, 2 runs (180 to 181 atoms): 624 to 764 s each on 16 vCPUs (AMD EPYC, Intel Xeon).", "LAK ground state, with core levels and field gradients, in VASP (181 atoms): 809 s on 16 vCPUs (AMD EPYC).", "HSE06 ground state, with core levels and field gradients, in VASP (181 atoms): 3,174 s on 16 vCPUs (AMD EPYC)."]}